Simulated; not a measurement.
{"formula": "HgGa4P4Se", "space_group": "R3m", "property": "self-trapping of a carrier as a small polaron", "of": {"carrier": "hole"}, "method": {"name": "r²SCAN supercell at one k-point, searched from several distortions in PBEsol, with the carrier's self-interaction avoided by taking its energy from an orbital of the distorted, neutral cell and its forces from a run with a twentieth of it", "program": "VASP 6.6.1, with our DFT code for the permittivities", "known_error": "In 34 cases in oxides and halides, of which only three were free holes, it agreed with measurement on whether a carrier traps itself."}, "notes": ["A starting distortion around a single atom was calculated for Se and P, and for no other element. A lower state may have been missed, since the starting structures covered three of the four sites of P.", "Only a few of the crystal's bonds and sites were distorted, so a trap elsewhere isn't ruled out.", "The values leave out spin–orbit coupling.", "The remaining notes are on the crystal's structure and ground state.", "With spin–orbit coupling a gap in r²SCAN is usually too narrow, so it needn't be nearer the real one than the gap without."], "caution": "The crystal's structure or ground state is in some doubt; see the notes after the results.", "structure": {"cell": {"a": 3.904, "c": 49.27}, "sites": [["Hg", "3a", 0, 0, 0], ["Ga", "3a", 0, 0, 0.1919], ["Ga", "3a", 0, 0, 0.398], ["Ga", "3a", 0, 0, 0.5885], ["Ga", "3a", 0, 0, 0.795], ["P", "3a", 0, 0, 0.0494], ["P", "3a", 0, 0, 0.2399], ["P", "3a", 0, 0, 0.4461], ["P", "3a", 0, 0, 0.843], ["Se", "3a", 0, 0, 0.6374]], "relaxed_in": "r²SCAN", "starting_structure": "a calculated one, made by putting other elements into a structure from the Materials Project or the Crystallography Open Database and relaxing it with the learned potential PET-OMat"}, "values": {"trapping_energy_eV": 0.0}, "ground_state": {"method": "r²SCAN", "program": "our DFT code", "energy_above_hull_meV_per_atom": 29, "magnetic_order": "none"}, "notes_on_the_results": {"notes": ["The supercell has 70 atoms, and its images lie 10.3 Å apart. In that cell, at one mean-value k-point, away from Γ, VASP relaxed five starting distortions with PBEsol, in which none bound the hole, and then the likeliest of them with r²SCAN. In r²SCAN, at that k-point, the undistorted cell's highest filled orbital is 68% on Se, 14% on P and 14% on Hg, counting only what lies within spheres about the atoms.", "No self-trapped hole was found. From the likeliest starting structure it spread too far to count as localised in both functionals, even when the forces that it exerts on the atoms were artificially increased. So the trapping energy is given as 0. A large polaron, wider than the cell, isn't ruled out.", "The remaining notes are on the crystal's structure and ground state.", "Without spin–orbit coupling, a narrow gap in r²SCAN of a compound of Sb, Te, Hg or Tl can be too wide as well as too narrow."]}, "run_times": {"this_property": ["Our DFT code, r²SCAN single point (10 atoms, 49 k-points): 11 s on 4 vCPUs (AMD EPYC).", "Our DFT code, r²SCAN DFPT Γ-point phonons, permittivity and Born charges with their ground state (10 atoms, 128 k-points, 1,024-point k-mesh for the density and further k-points of its own for the field's response): 2.3 min on 16 vCPUs (AMD EPYC)."]}}